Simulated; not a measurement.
{"formula": "Ag13Zn3", "space_group": "Amm2", "property": "relaxed structure and formation energy", "method": {"name": "r²SCAN", "program": "dft", "known_error": "On alloys and other crystals with few anions or none in our tests, it missed measured formation enthalpies by 0.05 eV per atom and volumes by 1.5% on average. Its competing phases and elements may have used any of our builds. Put on one zero, their energies agreed within 0.13 meV per atom in nine of ten, but about one magnetic run in fifty ended in another state."}, "notes": ["A learned potential took the relaxation's first steps, and DFT finished it. No distortion of lower symmetry was looked for, except any that an order of spins or orbitals brings, so the crystal may be unstable against one.", "The hull is built from a list of measured and predicted phases of these elements, in the same method. Most of those were relaxed by a learned potential and then loosely by DFT, which in a few left the potential's cell as it was.", "In our tests the cohesive energies of 22 transition metals missed by 0.4 eV per atom on average, and a compound carries its elements' errors in proportion.", "The states at the Fermi level are averaged over about 0.1 eV.", "A label such as Ag1 counts that element's sites, in the structure's order.", "The formation energy is relative to fcc Ag and hcp Zn.", "Our list of phases has no other structure of this formula, so none was compared."], "values": {"formation_energy_eV_per_atom": -0.007, "energy_above_hull_meV_per_atom": 14, "cohesive_energy_eV_per_atom": 2.61, "band_gap_eV": 0.0, "states_at_fermi_level_per_eV_per_atom": 0.26, "unenhanced_sommerfeld_coefficient_mJ_per_K2_per_mol_of_atoms": 0.61, "density_g_per_cm3": 9.94, "volume_Å3_per_atom": 16.68, "magnetic_order": "none", "dimensions_of_bonding": 3, "is_polar": true, "nearest_neighbours_Å": {"Ag–Zn": 2.79, "Ag–Ag": 2.81}, "neighbours": {"Ag1, Ag2 and Ag5": "2 Zn at 2.81 to 2.86 Å and 10 Ag at 2.84 to 2.92 Å [cuboctahedron]", "Ag3": "10 Ag (2 at 2.81, 6 at 2.86 and 2 at 2.94 Å) and 2 Zn at 2.87 Å [cuboctahedron]", "Ag4": "1 Zn at 2.81 Å and 11 Ag at 2.85 to 2.92 Å [cuboctahedron]", "Ag6": "4 Zn (2 at 2.79, 1 at 2.82 and 1 at 2.93 Å) and 8 Ag at 2.81 to 2.94 Å [cuboctahedron]", "Ag7": "3 Zn (1 at 2.80, 1 at 2.86 and 1 at 2.89 Å) and 9 Ag at 2.84 to 2.90 Å [cuboctahedron]", "Zn1": "10 Ag at 2.80 to 2.93 Å and 2 Zn at 2.95 Å [cuboctahedron]", "Zn2": "11 Ag at 2.79 to 2.89 Å and 1 Zn at 2.95 Å [cuboctahedron]"}, "lowest_mixture_of_other_formulas": [{"formula": "Ag2Zn", "space_group": "P-62m", "share_of_atoms": 0.562, "formation_energy_eV_per_atom": -0.038, "structure_is_from": "Alexandria"}, {"formula": "Ag", "share_of_atoms": 0.438}], "energy_above_that_mixture_meV_per_atom": 14}, "structure": {"cell": {"a": 8.071, "b": 8.053, "c": 8.215}, "sites": [["Ag", "2a", 0, 0, 0.0002], ["Ag", "2a", 0, 0, 0.4962], ["Ag", "2b", 0.5, 0, 0.0001], ["Ag", "4c", 0.2548, 0, 0.7488], ["Ag", "4d", 0, 0.246, 0.2484], ["Ag", "4e", 0.5, 0.2367, 0.2522], ["Ag", "8f", 0.2536, 0.2449, 0.4986], ["Zn", "2b", 0.5, 0, 0.5056], ["Zn", "4c", 0.2474, 0, 0.2462]], "relaxed_in": "r²SCAN", "before_relaxation": {"source": "a calculated one from the Alexandria database", "space_group": "Amm2", "cell": {"a": 8.102, "b": 8.131, "c": 8.404}, "sites": [["Ag", "2a", 0, 0, 0.0001], ["Ag", "2a", 0, 0, 0.4974], ["Ag", "2b", 0.5, 0, 0], ["Ag", "4c", 0.2547, 0, 0.7495], ["Ag", "4d", 0, 0.2455, 0.249], ["Ag", "4e", 0.5, 0.2351, 0.2527], ["Ag", "8f", 0.2537, 0.2443, 0.499], ["Zn", "2b", 0.5, 0, 0.5069], ["Zn", "4c", 0.2456, 0, 0.246]]}}, "notes_on_the_results": {"notes": ["The relaxed crystal is itself among the listed phases, one from Alexandria.", "No lower state came from starting with parallel spins."]}, "run_times": {"relaxation_and_ground_state": ["The learned potential PET-MAD, first guess at the structure, which DFT may not use (16 atoms): 19 s on 4 vCPUs (Intel Xeon).", "r²SCAN single point, 4 runs (16 atoms): from 24 s (32 k-points, spin-polarised) to 51 s (108 k-points, spin-polarised, light settings) on 4 vCPUs (AMD EPYC), summing to 2.5 min.", "r²SCAN single point (16 atoms, 360 k-points): 20 s on 16 vCPUs (AMD EPYC).", "r²SCAN relaxation, 2 runs (16 atoms): 21 s (150 k-points, 6 steps) and 31 s (360 k-points, 5 steps) on 16 vCPUs (AMD EPYC).", "r²SCAN single point with band energies (16 atoms, 192 k-points, bands at 144 k-points): 30 s on 16 vCPUs (AMD EPYC).", "Together these used 38 vCPU-minutes."]}}